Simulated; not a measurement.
{"formula": "Co2ZrAl", "space_group": "Fm-3m", "property": "surface energy and work function", "of": {"face": "(1 1 1)", "terminations": ["Co, with Al at 0.88 Å beneath it as cut", "Zr, with Co at 0.88 Å beneath it as cut"]}, "method": {"name": "r²SCAN on a slab", "program": "dft", "known_error": "In our r²SCAN tests on four faces of Fe and Ni, work functions were 0.25 to 1.0 eV too low, and Fe's mean surface energy matched measurement; other magnets' are untested."}, "notes": ["The slab was started in the crystal's magnetic order, and no other was tried at the face.", "The surface stress is rough: in our test on one face of a metal, it went from 0.8 to 1.9 N/m with the mesh and the thickness.", "The moments are sizes, for each element's outermost atoms, however deep those lie. Each is within a sphere whose radius is about 0.4 of its atom's shortest bond, so a change in that bond at the face changes the value by that alone.", "The slab's two sides differ, so its energy and stress are their means, and any pair of numbers is in the order of the terminations.", "The slab is bare and stoichiometric. A learned potential (PET-OMat) chose its cut and starting positions, from which r²SCAN relaxed it, with its middle held. A reconstruction may have been missed, and no other thickness was tried.", "The remaining notes are on the crystal's structure and ground state.", "r²SCAN can give a metal moments that are too large, or that the real one lacks, and can choose the wrong order."], "caution": "The crystal's structure or ground state is in some doubt; see the notes after the results.", "structure": {"cell": {"a": 6.08}, "sites": [["Co", "8c", 0.25, 0.25, 0.25], ["Zr", "4a", 0, 0, 0], ["Al", "4b", 0.5, 0.5, 0.5]], "relaxed_in": "r²SCAN", "starting_structure": "a calculated one from the Materials Project", "slab": {"atoms": 24, "thickness_A": 10.5, "surface_cell": {"a": 4.34, "b": 7.37, "gamma": 90.0}}}, "values": {"mean_surface_energy_J_per_m2": 2.5, "work_function_eV": [3.78, 2.67], "mean_tensile_surface_stress_averaged_over_directions_N_per_m": 3.1, "outer_atoms_move_out_from_slab_middle_A": [{"Co": -0.17}, {"Zr": -0.07}], "moment_within_spheres_of_topmost_atoms_μB": [{"Co": 1.69}, {"Co": 1.11}], "their_moment_within_spheres_in_the_crystal_μB": [{"Co": 1.26}, {"Co": 1.26}]}, "ground_state": {"method": "r²SCAN", "program": "dft", "energy_above_hull_meV_per_atom": 0, "magnetic_order": "antiferromagnetic"}, "notes_on_the_results": {"notes": ["The cut breaks 25.0 Co–Zr (2.63 Å), 18.7 Co–Co (2.98 to 3.07 Å), 18.7 Zr–Al (2.98 to 3.07 Å) and 12.5 Co–Al (2.63 Å) bonds per nm², for the two new faces together.", "Another cut of this face gives 2.59 J/m², as the mean of its two sides.", "Another cut of this face gives 2.65 J/m².", "The remaining notes are on the crystal's structure and ground state.", "In its magnetic order, a distortion strains the crystal by up to 2.1%, which is averaged out in the structure that is given."]}, "run_times": {"this_property": ["The learned potential PET-OMat, first guess at the structure, which DFT may not use (8 atoms): 8 s on 4 vCPUs (Intel Xeon).", "The learned potential PET-OMat, screening and relaxations of candidate slabs, 3 runs (at most 96 atoms): from 28 s (1 face) to 1.9 min (8 faces) on 16 vCPUs (AMD EPYC), summing to 3.0 min.", "r²SCAN relaxation in a fixed cell, 6 runs (spin-polarised, cell with vacuum): from 23 s (16 atoms, 81 k-points, 5 steps) to 2.9 min (48 atoms, 27 k-points, 6 steps) on 16 vCPUs (AMD EPYC), summing to 9.0 min.", "r²SCAN single point, 11 runs (spin-polarised): from 13 s (16 atoms, 891 k-points) to 3.2 min (24 atoms, 104 k-points, cell with vacuum) on 16 vCPUs (AMD EPYC), summing to 13 min.", "Together these used 6.8 vCPU-hours.", "These runs were for 6 cuts of its faces together."]}}